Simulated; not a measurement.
{"formula": "BiMg2MnO6", "space_group": "R3", "property": "surface energy and band edges", "of": {"face": "(1 0 -1 4)", "terminations": ["O, with O at 0.66 Å and O at 0.75 Å beneath it as cut", "O, with O at 0.62 Å and O at 0.79 Å beneath it as cut"]}, "method": {"name": "r²SCAN on a slab", "program": "dft"}, "notes": ["The cut breaks 10.1 Mg–O (2.06 to 2.17 Å), 7.5 Bi–O (2.16 to 2.36 Å) and 2.5 Mn–O (1.95 Å) bonds per nm², for the two new faces together.", "The slab's two sides differ, so its energy and stress are their means, and any pair of numbers is in the order of the terminations.", "The slab is bare and stoichiometric. A learned potential (PET-OMat) chose its cut.", "The values leave out spin–orbit coupling.", "The remaining notes are on the crystal's structure and ground state.", "r²SCAN can choose the wrong magnetic order, or give one to a crystal that really has none."], "caution": "Some of these results are doubtful; see the notes after them.", "values": {"mean_surface_energy_J_per_m2": null, "ionisation_energy_eV": null, "electron_affinity_eV": null}, "structure": {"cell": {"a": 5.214, "c": 14.019}, "sites": [["Bi", "3a", 0, 0, 0], ["Mg", "3a", 0, 0, 0.2105], ["Mg", "3a", 0, 0, 0.7215], ["Mn", "3a", 0, 0, 0.5149], ["O", "9b", -0.0039, 0.6409, 0.7842], ["O", "9b", 0.0679, 0.3751, 0.2739]], "relaxed_in": "r²SCAN", "starting_structure": "a calculated one from the Alexandria database", "slab": {"atoms": 60, "thickness_A": 16.6, "surface_cell": {"a": 5.21, "b": 7.62, "gamma": 90.0}}}, "ground_state": {"method": "r²SCAN", "program": "dft", "energy_above_hull_meV_per_atom": 104, "magnetic_order": "ferromagnetic"}, "notes_on_the_results": {"notes": ["As cut, the slab seems to have an electric field inside, from a polar cut or from charge that passes between its sides, and it wasn't relaxed. Another termination of this face needn't have one. Such a field tilts a slab's levels, and makes its energy depend on its thickness. So its figures are unreliable, and none is given as a value.", "In r²SCAN+U (U = 1.7 eV on Mn) the crystal has a gap of 0.09 eV. Here it's relaxed and cut without the U, which our slabs keep only for closed shells, or for magnets with a clear gap. The slab's d or f electrons may still have settled in other orbitals than the crystal's, which isn't checked directly.", "The remaining notes are on the crystal's structure and ground state.", "Without a U, the gap in r²SCAN of a compound with moments on an open d shell can be several times too narrow."], "on_the_method": {"known_error": "None applies, since it gives no value."}}, "run_times": {"this_property": ["The learned potential PET-OMat, first guess at the structure, which DFT may not use (10 atoms): 9 s on 4 vCPUs (AMD EPYC).", "The learned potential PET-OMat, screening and relaxations of candidate slabs, 4 runs (at most 96 atoms): from 45 s (1 face) to 3.5 min (14 faces) on 16 vCPUs, summing to 7.2 min.", "r²SCAN single point, 25 runs (spin-polarised): from 18 s (30 atoms, 16 k-points, cell with vacuum) to 23 min (120 atoms, 44 k-points, cell with vacuum) on 16 vCPUs (Intel Xeon), summing to 1.9 h.", "r²SCAN single point, 4 runs (10 atoms, spin-polarised): from 95 s (288 k-points) to 1.9 min (360 k-points) on 4 vCPUs (Intel Xeon), summing to 7.2 min.", "r²SCAN relaxation in a fixed cell, 9 runs (spin-polarised, cell with vacuum): from 25 s (30 atoms, 25 k-points, 7 steps) to 19 min (80 atoms, 28 k-points, 9 steps) on 16 vCPUs (Intel Xeon), summing to 37 min.", "HSE06 single point with band energies, 2 runs (10 atoms, 4×4×4 k-mesh, bands at 2 k-points, spin-polarised): 37 to 53 s each on 16 vCPUs (Intel Xeon).", "PBEsol+U single point, 6 runs (10 atoms, 25 k-points, spin-polarised): 6 to 19 s each on 4 vCPUs (Intel Xeon), summing to 70 s.", "PBEsol+U search for the lowest filling of the orbitals (10 atoms, 25 k-points, spin-polarised, light settings): 4 s on 4 vCPUs (Intel Xeon).", "r²SCAN single point with band energies, 2 runs (10 atoms, bands at 1 k-point, spin-polarised): 17 s (4×4×4 k-mesh) and 30 s (196 k-points) on 4 vCPUs (Intel Xeon).", "r²SCAN single point with band energies (50 atoms, 110 k-points, bands at 38 k-points, spin-polarised, cell with vacuum): 10 min on 16 vCPUs (Intel Xeon).", "HSE06 single point, 3 runs (spin-polarised, cell with vacuum): from 99 s (30 atoms, 16 k-points) to 7.2 min (50 atoms, 12 k-points) on 16 vCPUs, summing to 13 min.", "Together these used 50 vCPU-hours.", "These runs were for 5 cuts of its faces together."]}}